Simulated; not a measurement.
{"material": "amorphous Ga₈₀Sn₁₂Si₈ oxide", "family": "amorphous oxide semiconductors", "design": {"base": "Ga", "second": "Sn", "second_percent": 12, "third": "Si", "third_percent": 8, "fourth": null, "fourth_percent": 0}, "nominal_atomic_percent": {"Ga": 30.77, "O": 61.54, "Si": 3.08, "Sn": 4.62}, "method": "One cell of this glass, which learned potentials quenched from the melt and DFT then relaxed. One cell's values scatter about the glass's. Springs kept the hot anions from pairing. So fast a quench leaves more disorder than a real glass has, and the composition may really crystallise or unmix. VASP then calculated the cells in r²SCAN+rVV10 at one k-point, without spin. A cell counts as relaxed if no force is over 0.15 eV/Å. A learned potential proposes how the ions follow a strain or a field, and directions in which it slides are pinned. That can leave one cell's modulus a fifth too high. The moduli are Voigt's averages, an upper bound. Neighbours are counted within 1.32 times the cation's usual distance to its three nearest anions, and their means are over the cations. The mean bond length averages each kind of bond's median. The formation energy is from the elements' crystals and molecules, whose runs had their own cutoff and k-meshes, with no correction. The electrons' responses are plain r²SCAN's. The spectrum is of independent electrons on a finer mesh, with the empty bands raised by HSE06's shift. Tauc's line is fitted where α is 30,000 to 200,000 per cm, and no gap is given where it ends well below the cells' lowest transitions. The index is at 633 nm, from ε∞ in a finite field, with that spectrum's dispersion.", "check_against_measurements": {"summary": "Against measurements on dense films and bulk glasses of oxides and oxynitrides, this method's mean error, and its root-mean-square error in a change, were: density 1% low and 5% (45 cases); Young's modulus 18% low and 21% (29 cases); index 1% high and 3% (34 cases); dielectric constant κ 3% low and 37% (76 cases); Tauc gap 13% low and 23% (31 cases, and 1 with no value). Over amorphous materials of all sorts, they were 1% high and 2% for 50 bond lengths, and 1% high and 13% for 53 coordination numbers. No formation energy or thermal conductivity was compared.", "properties": {"density": {"bar": "met", "least_change_taken_as_resolved": "12%"}, "Young's modulus": {"bar": "missed, with an error in a change of 21% (23% among films), against a bar of 11% and 64% for predicting no change", "least_change_taken_as_resolved": "26%"}, "refractive index": {"bar": "missed, with an error in a change of 4.1% among films, against a bar of 3.5% and 19% for predicting no change", "least_change_taken_as_resolved": "7%"}, "dielectric constant κ": {"bar": "missed, with an error in a change of 37% (45% among films), against a bar of 15% and 90% for predicting no change", "least_change_taken_as_resolved": "57%"}, "mean bond length": {"bar": "missed, with an error in a change of 2.7% among films, against a bar of 2% and 22% for predicting no change", "least_change_taken_as_resolved": "4%"}, "mean coordination number": {"bar": "missed, with an error in a change of 13% (15% among films), against a bar of 10% and 69% for predicting no change", "least_change_taken_as_resolved": "17%"}}}, "atoms_in_the_cell": {"Ga": 30, "O": 61, "Si": 3, "Sn": 5}, "density_g_per_cm3": 5.381, "youngs_modulus_gpa": 126.307, "mean_coordination": 4.684, "mean_bond_length_angstrom": 1.9, "formation_energy_ev_per_atom": -2.063, "bulk_modulus_gpa": 114.194, "shear_modulus_gpa": 48.002, "failures": [], "structure_from_the_learned_potential": {"cubic_cell_side_angstrom": 10.512, "positions_angstrom": {"Ga": [[4.301, 8.152, 3.353], [5.719, 6.068, 0.953], [1.122, 7.802, 9.387], [9.746, 0.035, 4.653], [6.342, 3.08, 8.639], [9.396, 7.564, 7.729], [4.55, 5.338, 3.369], [10.401, 6.805, 1.245], [7.976, 1.799, 2.28], [2.535, 1.516, 0.336], [8.631, 4.979, 2.893], [9.726, 5.096, 5.685], [6.882, 3.292, 4.908], [5.801, 10.329, 0.763], [1.4, 5.309, 3.668], [0.549, 4.646, 8.398], [2.312, 10.068, 6.077], [1.024, 8.674, 3.406], [0.109, 0.24, 7.998], [8.29, 5.031, 9.964], [1.036, 2.326, 2.841], [3.449, 0.267, 2.895], [3.707, 4.059, 7.783], [1.169, 2.538, 5.806], [10.186, 2.206, 10.265], [9.399, 9.879, 1.151], [7.115, 8.312, 9.941], [4.49, 0.657, 8.766], [6.89, 5.596, 7.092], [5.159, 2.83, 1.43]], "O": [[7.894, 8.845, 4.5], [8.301, 5.905, 8.249], [7.333, 2.184, 7.45], [0.185, 3.894, 6.714], [9.163, 5.438, 1.204], [8.082, 0.75, 3.787], [0.935, 3.32, 1.237], [3.816, 10.211, 7.38], [9.158, 6.936, 5.902], [5.88, 1.726, 5.006], [5.211, 7.537, 8.393], [5.233, 9.999, 2.618], [2.761, 8.969, 2.818], [3.124, 0.633, 4.724], [5.285, 6.891, 2.557], [0.598, 6.946, 2.915], [7.889, 4.498, 5.852], [4.219, 2.056, 2.839], [1.27, 6.273, 0.166], [2.841, 8.326, 9.508], [6.977, 3.777, 10.194], [7.744, 3.388, 3.195], [9.795, 3.867, 9.512], [5.558, 4.523, 1.941], [0.317, 8.917, 8.1], [8.064, 8.699, 8.418], [5.593, 4.551, 7.736], [1.341, 0.97, 6.865], [5.295, 8.449, 0.185], [7.181, 6.563, 0.025], [2.008, 3.379, 4.136], [6.532, 7.079, 6.02], [4.962, 9.003, 4.826], [0.819, 9.426, 5.064], [9.462, 1.338, 1.285], [7.765, 6.324, 3.714], [4.147, 6.108, 10.406], [6.45, 9.997, 6.538], [3.609, 3.078, 0.457], [7.622, 9.487, 0.819], [2.991, 2.986, 6.43], [5.167, 4.182, 4.689], [10.278, 8.404, 0.309], [3.68, 6.603, 4.517], [4.583, 2.461, 8.587], [0.338, 6.468, 8.248], [1.311, 6.083, 5.361], [2.836, 5.216, 2.452], [1.183, 1.305, 9.666], [2.223, 4.212, 9.03], [9.276, 0.804, 9.158], [4.02, 0.427, 0.073], [10.138, 4.644, 3.919], [6.206, 0.044, 9.262], [10.094, 9.674, 2.843], [2.915, 8.181, 6.334], [9.264, 0.143, 6.507], [3.315, 5.752, 7.101], [0.118, 1.72, 4.362], [6.468, 1.558, 1.249], [1.934, 0.916, 2.003]], "Si": [[7.806, 7.324, 4.959], [4.238, 7.623, 9.719], [2.755, 6.599, 5.898]], "Sn": [[4.981, 8.622, 6.779], [2.435, 4.697, 0.515], [6.468, 10.313, 4.486], [3.967, 2.512, 4.776], [7.735, 0.292, 7.866]]}}, "structure_relaxed_by_dft": {"cubic_cell_side_angstrom": 10.495, "positions_angstrom": {"Ga": [[4.267, 8.134, 3.349], [5.722, 6.082, 0.973], [1.123, 7.785, 9.378], [9.712, 0.023, 4.655], [6.339, 3.077, 8.611], [9.404, 7.575, 7.7], [4.564, 5.322, 3.381], [10.369, 6.788, 1.248], [7.965, 1.797, 2.299], [2.528, 1.53, 0.328], [8.595, 4.957, 2.898], [9.762, 5.119, 5.661], [6.891, 3.256, 4.972], [5.8, 10.3, 0.77], [1.414, 5.291, 3.65], [0.548, 4.635, 8.374], [2.297, 10.048, 6.071], [1.016, 8.664, 3.392], [0.128, 0.262, 8.03], [8.272, 5.027, 9.954], [1.001, 2.32, 2.824], [3.441, 0.275, 2.87], [3.705, 4.046, 7.769], [1.161, 2.531, 5.791], [10.161, 2.218, 10.255], [9.384, 9.872, 1.137], [7.108, 8.302, 9.906], [4.478, 0.643, 8.76], [6.903, 5.601, 7.082], [5.186, 2.84, 1.405]], "O": [[7.875, 8.852, 4.496], [8.302, 5.925, 8.25], [7.321, 2.194, 7.383], [0.177, 3.87, 6.7], [9.148, 5.399, 1.203], [8.059, 0.757, 3.811], [0.949, 3.307, 1.197], [3.801, 10.188, 7.369], [9.146, 6.951, 5.88], [5.846, 1.706, 5.013], [5.219, 7.53, 8.388], [5.229, 9.977, 2.622], [2.743, 8.956, 2.78], [3.113, 0.628, 4.706], [5.29, 6.891, 2.58], [0.607, 6.925, 2.913], [7.907, 4.516, 5.845], [4.226, 2.059, 2.819], [1.256, 6.254, 0.158], [2.843, 8.324, 9.501], [6.962, 3.751, 10.186], [7.716, 3.372, 3.225], [9.763, 3.861, 9.481], [5.582, 4.525, 1.95], [0.332, 8.917, 8.096], [8.06, 8.7, 8.39], [5.59, 4.56, 7.727], [1.343, 0.977, 6.859], [5.287, 8.42, 0.205], [7.184, 6.559, 0.031], [2.008, 3.37, 4.111], [6.513, 7.075, 6.002], [4.932, 8.976, 4.824], [0.806, 9.397, 5.06], [9.468, 1.356, 1.311], [7.76, 6.342, 3.684], [4.141, 6.09, 10.394], [6.432, 9.978, 6.526], [3.625, 3.08, 0.44], [7.608, 9.47, 0.819], [2.985, 2.982, 6.41], [5.173, 4.17, 4.709], [10.252, 8.387, 0.296], [3.626, 6.576, 4.51], [4.579, 2.448, 8.558], [0.369, 6.459, 8.195], [1.274, 6.047, 5.369], [2.853, 5.203, 2.431], [1.168, 1.283, 9.632], [2.218, 4.18, 9.015], [9.232, 0.815, 9.168], [4.013, 0.418, 0.088], [10.13, 4.615, 3.888], [6.199, 0.035, 9.241], [10.058, 9.65, 2.837], [2.89, 8.162, 6.332], [9.26, 0.136, 6.514], [3.298, 5.746, 7.111], [0.109, 1.708, 4.357], [6.475, 1.542, 1.246], [1.915, 0.917, 1.988]], "Si": [[7.79, 7.325, 4.942], [4.233, 7.607, 9.709], [2.718, 6.583, 5.908]], "Sn": [[4.964, 8.602, 6.769], [2.45, 4.699, 0.5], [6.431, 10.295, 4.476], [3.956, 2.51, 4.755], [7.725, 0.296, 7.841]]}}, "run_times": ["melt and quench on the learned potential PET-MAD-S 1.6 (with VASP's single points, to correct its pressure), 6 runs (96 to 99 atoms): 1,954 to 3,458 s each on 16 vCPUs (AMD EPYC, Intel Xeon).", "r²SCAN+rVV10 relaxation in VASP, 6 runs (96 to 99 atoms): 832 to 2,189 s each on 16 vCPUs (AMD EPYC).", "r²SCAN response to a field in VASP, 4 runs (96 to 99 atoms): 1,171 to 2,481 s each on 16 vCPUs (AMD EPYC, Intel Xeon).", "r²SCAN+rVV10 force constants in VASP, 4 runs (96 to 99 atoms): 744 to 1,647 s each on 16 vCPUs (AMD EPYC).", "r²SCAN+rVV10 elastic constants in VASP, 6 runs (96 to 99 atoms): 1,375 to 2,469 s each on 16 vCPUs (AMD EPYC, Intel Xeon).", "HSE06 levels in VASP, 4 runs (96 to 99 atoms): 217 to 447 s each on 16 vCPUs (AMD EPYC, Intel Xeon).", "r²SCAN optical spectrum in VASP, 4 runs (96 to 99 atoms): 1,568 to 2,168 s each on 16 vCPUs (AMD EPYC)."]}